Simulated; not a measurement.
{"formula": "CsK4CuAs2", "space_group": "P6_3/mmc", "property": "refractive index and optical absorption", "method": {"name": "r²SCAN+rVV10 by independent particles, moved to HSE06's gap, without excitons, local fields, phonons or spin–orbit coupling", "program": "dft", "known_error": "In our tests on 54 crystals with direct gaps over 1.2 eV, it missed the refractive index measured below the gap by 3% on average, while Abbe numbers were about a quarter too high, and absorption near the edge was often only half the measured."}, "notes": ["The onsets share the error of HSE06's gap. In our tests on 80 compounds of Cu or Ag, HSE06 missed the measured gap by 0.35 eV on average, and was usually too narrow."], "caution": "The crystal's structure or ground state is in some doubt; see the notes after the results.", "structure": {"cell": {"a": 5.792, "c": 18.66}, "sites": [["Cs", "2c", "1/3", "2/3", 0.25], ["K", "4e", 0, 0, 0.1431], ["K", "4f", "1/3", "2/3", 0.0489], ["Cu", "2d", "1/3", "2/3", 0.75], ["As", "4f", "1/3", "2/3", 0.6257]], "relaxed_in": "r²SCAN+rVV10", "starting_structure": "a calculated one, made by putting other elements into a structure from the Materials Project or the Crystallography Open Database and relaxing it with the learned potential PET-OMat"}, "values": {"refractive_index_at_long_wavelengths": 2.43, "electronic_permittivity": 5.89, "refractive_index_at_589_nm": 3.15, "refractive_index_at_589_nm_by_polarisation": {"across c": 2.81, "along c": 3.75}, "birefringence_at_long_wavelengths": 0.394, "birefringence_at_589_nm": 0.943, "abbe_number": null, "onset_of_direct_absorption_at_1_per_μm_eV": 1.76, "onset_above_band_gap_eV": 0.67, "onset_of_direct_absorption_at_10_per_μm_eV": 2.18, "direct_absorption_at_589_nm_per_μm": 7.9, "efficiency_of_an_ideal_solar_cell_0.5_μm_thick_by_direct_absorption_percent": 18.6}, "ground_state": {"method": "r²SCAN+rVV10", "program": "dft", "energy_above_hull_meV_per_atom": 5, "magnetic_order": "none"}, "notes_on_the_results": {"notes": ["Every transition is moved up by 0.39 eV, which makes the least direct gap 1.13 eV, as in HSE06. The band gap in HSE06 is 1.10 eV, and without phonons nothing is absorbed between the two.", "The transition across r²SCAN+rVV10's least direct gap, at Γ, is forbidden or nearly so: its Kane energy 2|p|²/m is under 0.01 eV. The first transition at that point whose mean Kane energy is 1 eV or more lies 0.68 eV higher.", "Direct absorption that is under 1 per μm, but can still matter in a thick piece, begins at the least direct gap of 1.13 eV.", "The polarisations' onsets lie close together: their spread, from where one reaches 1 per μm to where all do, is 0.05 eV.", "Up to 8 eV, the mean ε₂, smoothed by 0.1 eV, has peaks of 7.8 at 2.6 eV, 8.5 at 4.0 eV and 3.3 at 6.1 eV.", "Light of 589 nm lies above the direct gap, so the index there is the real part of a complex one, which we haven't tested and which can change fast with the wavelength. The mean index doesn't rise from 656 nm to 486, where it is 3.00 and 2.96, so it has no Abbe number.", "Sunlight (AM1.5G) offers 44.3 mA/cm² above the band gap of 1.10 eV, of which a film 500 nm thick on a mirror, with no reflection at its front, absorbs 25.6. With only the radiative loss of a perfect absorber with that gap, a film's efficiency would be 18.6%.", "The remaining notes are on the crystal's structure and ground state.", "At its size, the gap in r²SCAN+rVV10 is typically 20 to 40% too narrow, by our tests, and can be under half the real one."]}, "run_times": {"this_property": ["HSE06 single point with band energies (16 atoms, 50 k-points, bands at 4 k-points): 24 s on 32 vCPUs (AMD EPYC).", "r²SCAN+rVV10 single point with independent-particle optics (16 atoms, 72 k-points, 187 bands, k·p interpolation between the k-points): 2.0 min on 4 vCPUs (Intel Xeon).", "r²SCAN+rVV10 single point with independent-particle optics (16 atoms, 72 k-points, 1 k-point for the optics, 27 empty bands): 65 s on 4 vCPUs (Intel Xeon).", "Together these used 25 vCPU-minutes."]}}